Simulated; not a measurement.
{"formula": "BaAu4In2", "space_group": "I4/mmm", "property": "orbital make-up of the electronic states", "method": {"name": "r²SCAN, with Löwdin's projections of the states", "program": "our DFT code", "known_error": "In our tests on 61 crystals, our DFT code and VASP agreed within 0.05 eV on a centre and 1 point on a share nine times in ten, but another choice of orbitals often changes a share by 10 to 60% of itself, and typically moves a centre by 0.1 eV, or by 0.3 for an early metal's d and 0.7 for a metal's p."}, "notes": ["Our DFT code projects the states on free atoms' orbitals, made orthogonal by Löwdin's method, and our own script averages over energy, so counts and shares are approximate.", "A shell's centre is the mean energy of the middle 80% of its filled states, over all its element's atoms, and its marks are the means around their 10% and 90% points. Its count includes its share of the bonds, so a formally empty shell has one too.", "Energies are from the Fermi level, and states are counted down to −12 eV, or −17 for Ba 5p, In 5s and In 5p. A shell may have gaps between its marks, so its centre is a mean and needn't be a level. Weight in a distant band can pull a mark far out, and the centre too.", "Densities of states are of both spins, and are converged to about 5%, except beside narrow peaks and in dips. Those at the Fermi level are averaged over about 0.1 eV, so beside a steep edge they take in its tail.", "The rest of the states lies in shells that aren't named, such as most elements' outer s, or in no orbital, as between the atoms. Most metals' empty p shells aren't projected on, so their neighbours' counts and shares take in part of that weight.", "The empty d shell of Ba is projected on for the shares, and not for the counts.", "The d shell of Ba is wide enough to take in part of the neighbours' states, so its weight at the Fermi level can be too high.", "These states are calculated without spin–orbit coupling, which would split Au 5d, Ba 5p and In 5p."], "values": {"filled_shells": {"Ba 5p": {"electrons_per_atom": 6.0, "centre_eV": -13.58, "lower_mark_eV": -13.7, "upper_mark_eV": -12.4}, "Au 5d": {"electrons_per_atom": 9.7, "centre_eV": -4.62, "lower_mark_eV": -5.8, "upper_mark_eV": -3.3}, "In 5s": {"electrons_per_atom": 1.3, "centre_eV": -5.92, "lower_mark_eV": -8.8, "upper_mark_eV": -1.1}, "In 5p": {"electrons_per_atom": 2.4, "centre_eV": -3.83, "lower_mark_eV": -7.5, "upper_mark_eV": -0.6}}, "states_at_the_fermi_level_per_eV_per_atom": 0.31, "mean_states_per_eV_per_atom_in_ranges_from_the_fermi_level": {"−1.5 to 0 eV": 0.29, "−0.3 to 0 eV": 0.29, "0 to 0.3 eV": 0.33, "0 to 1.5 eV": 0.33}, "shares_at_the_fermi_level_percent": {"In 5p": 36, "Ba 5d": 19, "Au 5d": 12, "In 5s": 6, "the rest": 27}, "states_at_the_fermi_level_per_eV_per_atom_of_its_element": {"Ba 5d": 0.42, "Au 5d": 0.064, "In 5s": 0.065, "In 5p": 0.39}}, "structure": {"cell": {"a": 7.309, "c": 5.897}, "sites": [["Ba", "2a", 0, 0, 0], ["Au", "8h", 0.3085, 0.3085, 0], ["In", "4d", 0, 0.5, 0.25]], "relaxed_in": "r²SCAN", "starting_structure": "a calculated one from the Alexandria database"}, "ground_state": {"method": "r²SCAN", "program": "our DFT code", "energy_above_hull_meV_per_atom": 51, "magnetic_order": "none"}, "notes_on_the_results": {"notes": ["Within 1.5 eV of the Fermi level the density of states, per eV and atom and averaged over about 0.1 eV, is highest (0.41) at +0.70 eV. Within 1.5 eV of the Fermi level it is lowest (0.22) at −1.05 eV."]}, "run_times": {"this_property": ["Our DFT code, r²SCAN single point with density of states, 2 runs (7 atoms, 8×8×8 k-mesh, 14×14×14 k-mesh for the density of states): 16 to 17 s each on 16 vCPUs (AMD EPYC).", "Of these, the runs added for the analysis of the shells (methods run: r²SCAN) used 4.5 vCPU-minutes.", "Of these, the runs added for the analysis of the Fermi level (methods run: r²SCAN) used 4.3 vCPU-minutes.", "A calculation may also rest on runs that weren't added for it."]}}